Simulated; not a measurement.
{"formula": "Ac2AsH2I", "space_group": "P-3m1", "property": "orbital make-up of the electronic states", "method": {"name": "r²SCAN, with Löwdin's projections of the states", "program": "our DFT code", "known_error": "In our tests on 61 crystals, our DFT code and VASP agreed within 0.05 eV on a centre and 1 point on a share nine times in ten, but another choice of orbitals often changes a share by 10 to 60% of itself, and typically moves a centre by 0.1 eV, or by 0.3 for an early metal's d and 0.7 for a metal's p."}, "notes": ["Our DFT code projects the states on free atoms' orbitals, made orthogonal by Löwdin's method, and our own script averages over energy, so counts and shares are approximate.", "A shell's centre is the mean energy of the middle 80% of its filled states, over all its element's atoms, and its marks are the means around their 10% and 90% points. Its count includes its share of the bonds, so a formally empty shell has one too.", "Energies are from the valence-band top, and states are counted down to −12 eV, or −17 for Ac 6d, As 4s, As 4p and I 5p. A shell may have gaps between its marks, so its centre is a mean and needn't be a level. Weight in a distant band can pull a mark far out, and the centre too.", "The shares of the highest filled and the lowest empty state are means over any states that are degenerate with them. Those within 0.3 eV can differ, since a flatter band nearby can outweigh that state.", "The rest of the states lies in shells that aren't named, such as most elements' outer s, or in no orbital, as between the atoms. Most metals' empty p shells aren't projected on, so their neighbours' counts and shares take in part of that weight.", "The d shell of Ac is wide enough to take in part of the neighbours' states, so its weight in the filled states can be too high.", "The f shell of Ac is empty in the free atom, so its count is mixed in from other states, and its weight in the filled states depends much on the projection.", "r²SCAN puts the empty f levels of Ac too low, so their share of the lowest empty states can be too high.", "These states are calculated without spin–orbit coupling, which would split I 5p.", "The remaining notes are on the crystal's structure and ground state.", "The gap in r²SCAN is typically 20 to 30% too narrow, by our tests."], "values": {"filled_shells": {"Ac 6d": {"electrons_per_atom": 1.9, "centre_eV": null, "lower_mark_eV": null, "upper_mark_eV": -0.4}, "Ac 5f": {"electrons_per_atom": 0.4, "centre_eV": -1.72, "lower_mark_eV": -6.2, "upper_mark_eV": -0.4}, "As 4s": {"electrons_per_atom": 1.4, "centre_eV": -8.8, "lower_mark_eV": -10.3, "upper_mark_eV": -8.6}, "As 4p": {"electrons_per_atom": 3.8, "centre_eV": -0.78, "lower_mark_eV": -3.3, "upper_mark_eV": -0.4}, "H 1s": {"electrons_per_atom": 1.1, "centre_eV": -2.33, "lower_mark_eV": -3.9, "upper_mark_eV": -0.7}, "I 5p": {"electrons_per_atom": 5.2, "centre_eV": -3.37, "lower_mark_eV": -4.3, "upper_mark_eV": -2.3}}, "shares_within_0.3_eV_of_the_valence_band_top_percent": {"As 4p": 50, "Ac 5f": 16, "Ac 6d": 15, "H 1s": 15, "I 5p": 1, "the rest": 2}, "shares_within_0.3_eV_of_the_conduction_band_bottom_percent": {"Ac 6d": 74, "Ac 5f": 10, "H 1s": 4, "As 4p": 1, "I 5p": 1, "As 4s": 1, "the rest": 9}, "shares_of_the_highest_filled_state_percent": {"As 4p": 49, "Ac 5f": 26, "H 1s": 22, "the rest": 2}, "shares_of_the_lowest_empty_state_percent": {"Ac 6d": 75, "Ac 5f": 8, "H 1s": 7, "As 4s": 2, "the rest": 8}}, "structure": {"cell": {"a": 4.361, "c": 9.03}, "sites": [["Ac", "2d", "1/3", "2/3", 0.2109], ["As", "1a", 0, 0, 0], ["H", "2d", "1/3", "2/3", 0.7533], ["I", "1b", 0, 0, 0.5]], "relaxed_in": "r²SCAN", "starting_structure": "a calculated one from the Alexandria database"}, "ground_state": {"method": "r²SCAN", "program": "our DFT code", "energy_above_hull_meV_per_atom": 0, "magnetic_order": "none"}, "notes_on_the_results": {"notes": ["Part of Ac 6d lies far down, among the s bands, which pull its lower mark down to −9.1 eV, and can pull its centre too, which comes out at −2.48 eV, so neither is given as a value."]}, "run_times": {"this_property": ["Our DFT code, r²SCAN single point with density of states (6 atoms, 147 k-points, 1,350-point k-mesh for the density of states): 42 s on 4 vCPUs (Intel Xeon)."]}}